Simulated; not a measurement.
{"formula": "CeCo9Ga4", "space_group": "I4/mcm", "property": "Bader charges", "method": {"name": "r²SCAN, with Bader's analysis of the density", "program": "our DFT code", "known_error": "In our tests on over 100 crystals, our DFT code's and VASP's mean charges of an element differed by 0.01 e in the median, and by about 0.3 e at most, in perchlorates, where our DFT code's match a calculation with all the electrons."}, "notes": ["Sites are numbered by element in the order of the structure's list, and are given only where an element's atoms differ by 0.05 e or more.", "A Bader charge is not an oxidation state: in a salt it's usually smaller, and in an alloy it also counts how the atoms share the space.", "Our own script averages the atoms' charges, and gives any maximum of the density on a bond between two like atoms of a non-metal or metalloid to those atoms.", "Electrons between the atoms, as in an electride, count as an atom's unless the density has a maximum there.", "The remaining notes are on the crystal's structure and ground state.", "r²SCAN leaves the 4f electron of trivalent Ce at the Fermi level, which can make an insulator a metal. A partly filled 4f shell has several states in r²SCAN, and a calculation can end in one that is up to 0.1 eV per atom above the lowest. r²SCAN puts the magnetic metals Cr, Fe and Co too low in energy beside many of their compounds, so one that has been made can seem unstable, most of all where that element is among its competing phases.", "r²SCAN can give a metal moments that are too large, or that the real one lacks, and can choose the wrong order."], "values": {"mean_charges_e": {"Ce": 1.59, "Co": -0.19, "Ga": 0.02}, "charges_of_unlike_sites_e": {"Co1": -0.1, "Co2": -0.16, "Co3": -0.23}, "mean_basin_volumes_Å3": {"Ce": 20.0, "Co": 12.5, "Ga": 13.7}}, "structure": {"cell": {"a": 8.035, "c": 11.568}, "sites": [["Ce", "4a", 0, 0, 0.25], ["Co", "4d", 0, 0.5, 0], ["Co", "16k", 0.0583, 0.1977, 0], ["Co", "16l", 0.1105, 0.6105, 0.3262], ["Ga", "16l", 0.183, 0.683, 0.1268]], "relaxed_in": "r²SCAN", "starting_structure": "a calculated one from the Materials Project"}, "ground_state": {"method": "r²SCAN", "program": "our DFT code", "energy_above_hull_meV_per_atom": 43, "magnetic_order": "ferrimagnetic"}, "run_times": {"this_property": ["Our DFT code, r²SCAN single point with Bader charges (28 atoms, 6×6×6 k-mesh, spin-polarised): 2.5 min on 16 vCPUs (Intel Xeon)."]}}